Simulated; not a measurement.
{"formula": "Ba3ZnGa", "space_group": "Cmcm", "property": "one free layer's structure and bands, and the energy to peel it off the crystal", "method": {"name": "r²SCAN+rVV10", "program": "dft", "known_error": "In our tests its exfoliation energies lay within the wide scatter of measurements for three crystals and 35% under the one measurement for a fourth, and of gapless layers only graphene has been compared, whose work function it put 0.3 eV too low."}, "notes": ["The layer's values leave out spin–orbit coupling.", "The layer was relaxed with about 14 Å of vacuum between its images, keeping its symmetry, and wasn't tested for distortions or unstable vibrations. Its cell is converged to about 0.3% by its stress, with any steps made between relaxations in fixed cells.", "The space group and the ground state are the bulk crystal's, as are the sizes of the errors in the later notes, though their warnings about the method hold for the layer too."], "caution": "Some of these results are doubtful; see the notes after them.", "structure": {"free_layer": {"layer_group_in_its_standard_setting": "p4/nmm", "cell": {"a": 5.759, "b": 5.759, "gamma": 90.0}, "columns": ["element", "x", "y", "height_Å"], "atoms": [["Ba", 0.0, 0.5, -3.885], ["Ba", 0.5, 0.0, -3.885], ["Ba", 0.0, 0.5, 0.0], ["Ba", 0.5, 0.0, 0.0], ["Ba", 0.0, 0.5, 3.885], ["Ba", 0.5, 0.0, 3.885], ["Zn", 0.5, 0.5, -2.096], ["Zn", 0.0, 0.0, 2.096], ["Ga", 0.0, 0.0, -2.107], ["Ga", 0.5, 0.5, 2.107]], "relaxed_in": "r²SCAN+rVV10"}, "bulk_crystal": {"cell": {"a": 5.791, "b": 23.057, "c": 5.791}, "sites": [["Ba", "4c", 0, 0.0808, 0.25], ["Ba", "4c", 0, 0.2494, 0.25], ["Ba", "4c", 0, 0.4172, 0.25], ["Zn", "4c", 0, 0.6617, 0.25], ["Ga", "4c", 0, 0.8391, 0.25]], "relaxed_in": "r²SCAN+rVV10", "starting_structure": "a calculated one from the Alexandria database"}}, "values": {"exfoliation_energy_meV_per_Å2": 37.6, "exfoliation_energy_meV_per_atom": 126, "layer_band_gap_eV": 0.0, "layer_states_at_fermi_level_per_eV_per_atom": 0.63, "layer_work_function_eV": 2.49, "layer_magnetic_order": "none", "layer_thickness_between_outermost_nuclei_Å": 7.77, "layer_strain_when_freed_percent": {"least": -0.6, "greatest": -0.5}, "layer_spacing_in_the_crystal_Å": 11.53, "shortest_contact_between_layers_Å": 4.72}, "ground_state": {"method": "r²SCAN+rVV10", "program": "dft", "energy_above_hull_meV_per_atom": 24, "magnetic_order": "none"}, "notes_on_the_results": {"notes": ["Those differ slightly, which adds to the error of any difference between the runs, and can by itself fail a check.", "The shortest contact between the crystal's layers is Ba–Ba, which may be partly a chemical bond, unlike those in the van der Waals crystals of our tests."]}, "run_times": {"this_property": ["r²SCAN+rVV10 single point, 3 runs (10 atoms, 600 k-points): 27 to 50 s each on 16 vCPUs (AMD EPYC), summing to 1.7 min.", "r²SCAN+rVV10 single point, 3 runs (10 atoms, 100 k-points, cell with vacuum): from 26 s to 2.0 min (spin-polarised) on 16 vCPUs (AMD EPYC), summing to 4.2 min.", "r²SCAN+rVV10 single point (10 atoms, 100 k-points, cell with vacuum): 48 s on 4 vCPUs (AMD EPYC).", "r²SCAN+rVV10 relaxation in a fixed cell, 4 runs (10 atoms, 100 k-points, cell with vacuum): from 49 s (3 steps) to 73 s (4 steps) on 16 vCPUs (AMD EPYC), summing to 3.9 min.", "r²SCAN+rVV10 single point with band energies (10 atoms, 100 k-points, bands at 44 k-points, cell with vacuum): 16 s on 16 vCPUs (AMD EPYC).", "Together these used 2.8 vCPU-hours."]}}